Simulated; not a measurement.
{"formula": "YAl", "space_group": "Cmcm", "property": "electric field gradients and quadrupole couplings", "method": {"name": "r²SCAN", "program": "dft", "known_error": "In our tests on 74 crystals, 83 quadrupole couplings of various elements lay typically 10% from the measured ones, and within 25% four times in five, though small ones can be far off."}, "notes": ["The gradients are for atoms at rest. Vzz is the tensor's principal value of largest size. A coupling is the size of eQVzz/h, for the isotope's tabulated quadrupole moment Q (Stone, IAEA, INDC(NDS)-0833, 2021). A site's number counts its element's sites in the structure's order.", "The remaining notes are on the crystal's structure and ground state.", "A crystal with this formula and space group has been made, but this one began from another, predicted structure, and needn't have the same arrangement of atoms."], "caution": "Some of these results are doubtful; see the notes after them.", "structure": {"cell": {"a": 8.974, "b": 7.467, "c": 5.62}, "sites": [["Y", "8g", 0.1845, 0.3483, 0.25], ["Al", "4a", 0, 0, 0], ["Al", "4c", 0, 0.6916, 0.25]], "relaxed_in": "r²SCAN", "starting_structure": "a calculated one from the Alexandria database"}, "values": {"sites": {"Y": {"Vzz_1e21_V_per_m2": -4.92, "asymmetry": 0.88}, "Al1": {"Vzz_1e21_V_per_m2": 1.12, "asymmetry": 0.2, "Vzz_axis": "at 73° to its shortest bond (to Al)", "isotope": "27Al", "quadrupole_coupling_size_MHz": 3.98, "highest_NQR_line_MHz": 1.18}, "Al2": {"Vzz_1e21_V_per_m2": -2.04, "asymmetry": 0.16, "Vzz_axis": "along a", "isotope": "27Al", "quadrupole_coupling_size_MHz": 7.22, "highest_NQR_line_MHz": 2.16}}}, "ground_state": {"method": "r²SCAN", "program": "dft", "energy_above_hull_meV_per_atom": 9, "magnetic_order": "none"}, "notes_on_the_results": {"notes": ["By Löwdin's projections, Al1's p orbital along the axis of Vzz holds 0.74 electrons, and the two across it 0.86 each on average; Al2's p orbital along the axis of Vzz holds 0.96 electrons, and the two across it 0.78 each on average. These counts move charge from anions to cations, so they compare only between sites with like neighbours, and to about 0.03 electron. In our tests an imbalance of under 0.2 electron followed the gradient poorly.", "At Y, a coarser mesh of k-points may change the gradient by up to a quarter, or by 0.04 × 10²¹ V/m² where it is small.", "Where the asymmetry is near 1, Vzz's sign and axis say little.", "The remaining notes are on the crystal's structure and ground state.", "The crystal lies 9 meV per atom above another structure of this formula, one built by analogy with a form of TbAl, in space group Pbcm."]}, "run_times": {"this_property": ["r²SCAN single point with electric field gradients, 2 runs (8 atoms): 5 s (972 k-points) and 13 s (2,156 k-points) on 16 vCPUs (Intel Xeon).", "r²SCAN single point (8 atoms, 490 k-points): 18 s on 4 vCPUs (Intel Xeon).", "Together these used 6.0 vCPU-minutes."]}}